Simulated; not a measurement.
{"formula": "Li4PtRuO6", "space_group": "C2", "property": "magnetic ground state among collinear orders", "method": {"name": "r²SCAN", "program": "dft", "known_error": "On insulators without a U in our tests, it told rightly whether a magnet has a net moment or is an antiferromagnet in 124 of 135, missed measured ordered moments by 0.4 μB on average, and gave an order to 9 of 22 that really have none. Its competing phases and elements may have used any of our builds. Put on one zero, their energies agreed within 0.13 meV per atom in nine of ten, but about one magnetic run in fifty ended in another state."}, "notes": ["The moments are spins alone, and a site's is that within a sphere whose radius is about 0.4 of its atom's shortest bond. That holds only a third to three quarters of a 4d or 5d ion's spin.", "A label such as O1 counts that element's sites, in the structure's order.", "The values with spin–orbit coupling rest on a further run, with no atom moved and the spins started along c. All the others leave it out.", "The magnetic orders were compared without spin–orbit coupling, which is strong on Ru, and can change which is lowest."], "caution": "Some of these results are doubtful; see the notes after them.", "values": {"magnetic_order": "antiferromagnetic", "kind_of_order_is_decided_in_this_method": false, "net_moment_μB_per_formula_unit": 0.0, "site_moments_μB": {"Pt": [0.04, -0.04], "Ru": [1.15, -1.15], "O1": [0.06, -0.06], "O2": [0.04, -0.04], "O3": [0.08, -0.08]}, "with_spin_orbit": {"sizes_of_spin_moments_μB": {"Ru": 1.15}}, "without_it_on_the_same_k_points": {"sizes_of_spin_moments_μB": {"Ru": 1.15}}, "list_of_orders": [{"order": "the ground state's order (spins opposed in 1/3 of the Ru–Ru pairs at 5.11 Å and none at 5.18 Å)", "energy_meV_per_magnetic_atom": -0.7}, {"order": "parallel spins", "energy_meV_per_magnetic_atom": 0}, {"order": "spins opposed in 1/3 of the Ru–Ru pairs at 5.11 Å and all at 5.18 Å", "energy_meV_per_magnetic_atom": 1.0}, {"order": "spins opposed in 2/3 of the Ru–Ru pairs at 5.11 Å and all at 5.18 Å", "energy_meV_per_magnetic_atom": 2.4}, {"order": "spins opposed in all of the Ru–Ru pairs at 5.11 Å and none at 5.18 Å", "energy_meV_per_magnetic_atom": 2.6}]}, "structure": {"cell": {"a": 5.178, "b": 8.81, "c": 5.112, "beta": 110.05}, "sites": [["Li", "2a", 0, 0, 0], ["Li", "2a", 0, 0.3188, 0], ["Li", "2a", 0, 0.6594, 0], ["Li", "2b", 0, 0.1573, 0.5], ["Pt", "2b", 0, 0.8242, 0.5], ["Ru", "2b", 0, 0.4924, 0.5], ["O", "4c", 0.2363, 0.6566, 0.7418], ["O", "4c", 0.2495, 0.4868, 0.2675], ["O", "4c", 0.2497, 0.8347, 0.2688]], "relaxed_in": "r²SCAN", "starting_structure": "a calculated one from the Open Quantum Materials Database"}, "ground_state": {"method": "r²SCAN", "program": "dft", "energy_above_hull_meV_per_atom": 42}, "notes_on_the_results": {"notes": ["By their coarse meshes of k-points, the list's energies can be several meV off.", "The magnetic order is undecided, since the lowest states are too close to rank with confidence. One of them has a net moment of 2.0 μB per formula unit, and the values are for another. Spins are opposed in 1/3 of the Ru–Ru pairs at 5.11 Å and in none at 5.18 Å. The spins form alternating (001) layers, 4.8 Å apart.", "This is the lowest state found from eight collinear starts. The list's distances and energies, per Ru, are from rougher runs with fewer k-points, on the structure relaxed from parallel spins. With the full k-points, and relaxed only where that promised a gain, this state lies 0.7 meV per Ru below parallel spins. Relaxing this order promised next to no gain, so its structure is the one to which the parallel start relaxed. The gap depends on the order: in r²SCAN and on the same k-points, another state, with a net moment of 2.0 μB per formula unit, has a gap that is 0.11 eV narrower. In the rougher runs, an opposed order at +1.0 meV per Ru has a gap in r²SCAN that is 0.17 eV wider than parallel spins'. The list leaves out further states, from +3.1 up.", "Without a U, the gap in r²SCAN of a compound with moments on an open d shell can be several times too narrow."]}}